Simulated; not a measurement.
{"formula": "La8As3PSe4", "space_group": "R-3m", "property": "optical response and colour of a metal", "method": {"name": "r²SCAN+rVV10", "program": "dft", "known_error": "In our tests on 21 metals, its reflectance near 633 nm missed the measured one by 4 percentage points in the median, but by 19 to 28 in copper, TiN and AuAl₂, and in an earlier test by 38 in VN."}, "notes": ["The spectrum is that of independent particles, without local fields or spin–orbit coupling. The free electrons' damping isn't calculated, but taken as 0.1 eV. The transitions between bands are smeared by 0.1 eV, and their lifetimes, which would smooth peaks and dips, are left out.", "A reflectance is a flat surface's at normal incidence, and the colour is that of its mirror reflection in daylight. They and ε are means over polarisations. The film is free-standing and has that mean ε, and the sunlight is AM1.5G. The sphere is far smaller than the wavelength, and a value for a range is a mean over photon energy. The dip is the lowest clear local minimum from 390 to 750 nm, and its place is only rough.", "r²SCAN+rVV10 misplaces the f levels of La, so the transitions from or to them are unreliable.", "The lowest plasmon is taken as the first energy at which ε₁ rises through zero with an ε₂ under 2, or under 5 if that zero is sharp. The strongest peak of energy loss can lie far higher."], "structure": {"cell": {"a": 8.638, "c": 21.212}, "sites": [["La", "6c", 0, 0, 0.2473], ["La", "18h", 0.1648, 0.8352, 0.5797], ["As", "9d", 0.5, 0, 0.5], ["P", "3b", 0, 0, 0.5], ["Se", "3a", 0, 0, 0], ["Se", "9e", 0.5, 0, 0]], "relaxed_in": "r²SCAN+rVV10", "starting_structure": "a calculated one from the Alexandria database"}, "values": {"unscreened_plasma_energy_of_free_electrons_eV": 4.05, "least_unscreened_plasma_energy_over_polarisations_eV": 3.93, "polarisation_of_plasmon_and_onset": "none, as they are those of the mean ε", "lowest_plasmon_eV": 1.48, "interband_onset_eV": null, "width_of_clear_window_above_plasmon_eV": 0.54, "reflectance_percent": {"450 nm": 28, "550 nm": 25, "633 nm": 16, "650 nm": 15}, "permittivity_at_633_nm": {"ε1": 5.3, "ε2": 1.1}, "dip_in_reflectance": {"wavelength_nm": 390, "reflectance_percent": 24}, "interband_ε2": {"0.5 eV": 3.4, "0.75 eV": 1.5, "1 eV": 0.62, "1.25 eV": 0.34, "1.5 eV": 0.28, "2 eV": 0.95, "3 eV": 5.0, "5 eV": 7.9}, "colour_CIELAB": {"L*": 56, "a*": -10, "b*": -7, "C*": 12}, "sunlight_absorbed_by_an_opaque_piece_percent": 58, "daylight_through_a_10_nm_film_percent": 68, "width_of_hyperbolic_range_eV": 0.0, "absorption_of_a_small_sphere_in_water_um2_per_um3": {"400 to 700 nm": 8.8, "700 to 1350 nm": 23}, "mean_interband_ε2_from_800_to_2500_nm": 1.0}, "ground_state": {"method": "r²SCAN+rVV10", "program": "dft", "energy_above_hull_meV_per_atom": 1, "magnetic_order": "none"}, "notes_on_the_results": {"notes": ["The free electrons' plasma energy is 4.05 eV (4.1 across c and 3.9 along c). With the transitions between bands, the lowest plasmon lies at 1.48 eV, where the mean ε₁ rises through zero and ε₂, with the free electrons' part, is 0.79.", "Up to 8 eV, the mean ε₂ of the transitions between bands has local peaks of 6.3 at 2.6 eV and 9.0 at 4.6 eV. It is already over 1 at 0.3 eV, the lowest energy that is looked at, so no onset is given. But it falls under 1 higher up. Counting only energies below 5 eV, it stays there longest from 0.87 eV, and that stretch ends at 2.02 eV. It stays under 1 from the plasmon up to 2.02 eV, which is a clear window of 0.54 eV.", "Between 0.5 and 5 eV, a small sphere of it in water absorbs with its most prominent peak at 1.28 eV, where its cross-section for each volume is 123 μm² per μm³ and ε is −3.4 + 1.0i. The sphere's plasmon needs ε₁ near −3.5 and a small ε₂.", "From 6.73 eV to 6.97 eV, ε₁ is negative for one polarisation and positive for another. But to count as hyperbolic it has to be larger in size than ε₂ in both, and no such range is 0.05 eV wide. Within that stretch it comes nearest at 6.89 eV, where ε is −1.0 + 8.7i across c and 1.0 + 8.8i along c."]}, "run_times": {"this_property": ["r²SCAN+rVV10 single point with independent-particle optics (16 atoms, 5×5×5 k-mesh, 322 bands, k·p interpolation between the k-points): 94 s on 16 vCPUs (AMD EPYC)."]}}